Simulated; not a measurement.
{"step": "N2O* → N2* + O*", "covered_by": "CH2CHCH2*, 3 in the cell, or 3.0 a nm²", "face": "Rh(111)", "about": "Part of a network of reactions for the thermal atomic layer deposition of Rh on itself. The slab was cut from the crystal at rev-vdW-DF2's lattice (a = 3.811 Å), and is 6.6 Å thick, with its lowest 50% of atoms held. In rev-vdW-DF2's tests of this slab with Cl, CO and an adatom, a finer k-mesh than the energies' moved an energy of adsorption by up to 0.01 eV (0.6%), a wider cell (where the site was the same) by 0.04 eV (2.1%), and more held layers by 0.06 eV (3.0%), where the percentages are of those energies' mean size. The clean slab has no moment in rev-vdW-DF2, but r²SCAN+rVV10 has a magnetic state that is 3 meV an atom lower, which isn't used.", "method": "Plane-wave PAW DFT in our DFT code. rev-vdW-DF2 made the structures and vibrations, from starts that learned potentials proposed, and r²SCAN+rVV10, optB88-vdW and RPBE are single points on those structures. optB88-vdW is close kin to rev-vdW-DF2, so their agreement shows little. RPBE has no dispersion, so it binds large fragments too weakly, to the slab and to each other. A star marks what is adsorbed. Energies are electronic, with no zero-point energy unless they say so. PET-MAD ran with D3 dispersion. The slab is Rh64, with its lowest 32 atoms held, in a cell of 1.01 nm² by 22.5 Å, with a dipole correction. Its k-mesh is 2×2 shifted for structures and 3×3 shifted for energies, which are extrapolated from a Gaussian smearing of 0.2 eV. Each energy had a search for lower electronic states. rev-vdW-DF2's also tested for a magnet, and the other methods have spin only where it found one. In a bond or a structure the slab's atoms are marked (s) and the layer's (l), and z is from the slab's highest atom under the layer alone. Atoms count as bonded within 1.22 times the sum of their covalent radii plus 0.1 Å, and hollows of different stacking aren't told apart. Wavenumbers are with the slab held still, so by the reduced mass the stretch of a bond to one of its atoms is too low, by up to about half where that atom is much the lighter. The layer is held still too, so the stretch of a heavy atom's bond to one of its light atoms can be several times too low. The layer's copies are spectators, and whatever the equation names is added to them. Every structure has that same count, which stay whole on the slab but are arranged anew, and its energy is taken against the layer alone, as its own search arranged it, which needn't be the lowest way. What is added can squeeze the spectators into the rest of a small cell, which can cost more than on a wide face at this coverage. Only a metal atom that is added, bare or in a complex, may bond to spectators, and not if one of its ligands is their like. Any other bond to one counts as another species, and so as another step. Whether such a layer would form, or last at a process's temperature, isn't tested here. Each reactant and product is at its lowest found, in a cell of its own with the whole layer. But N2O* was sought by landing the free molecule, so a lower form may lie behind a barrier. A path may pass through such a form, and the values still count from the given one.", "the_layer_alone_in_rev-vdW-DF2": {"copies_by_their_bonds": {"C to 1 Rh (×3)": 3}}, "search": "The learned potential PET-MAD began 18 scans and 40 guesses with the bonds half made, tried tops in 64 further arrangements of the spectators, and refined the lowest. DFT tried 3 of its lowest paths, and a lower one may exist. Moves between sites, of the spectators too, are taken to be faster than the step.", "known_errors": ["Against 15 barriers of small molecules on Ru, Rh, Ir and NiAl, derived from measurements (three are those of functionals that match molecular beams, one of them RPBE), the mean absolute error was 0.41 eV (46% of the mean size) in rev-vdW-DF2, 0.50 (55%) in r²SCAN+rVV10, 0.35 (39%) in optB88-vdW and 0.16 (18%) in RPBE. On average rev-vdW-DF2 put the 7 from the gas 0.56 eV (77%) too low, the 5 splittings on the surface 0.29 eV (31%) too low and the 3 recombinations 0.28 eV (22%) too high. In rev-vdW-DF2, 29 differences between them of over 0.2 eV (0.87 on average) were 58% off, and 86% had the right sign. So rev-vdW-DF2 missed our pass mark (0.2 eV and 25%, with differences under 50% off and 85% right in sign). RPBE met it. Trends between faces are barely tested. No measured case had a halogen, a precursor or a large ligand, or was on Mo or a silicide.", "That check is of clean faces. Among spectators only two values were checked, water's binding among O on Ru and CO's barrier to burning among O on Rh (with 0.44 of a layer, against the measured 0.5), and the mean absolute error was 0.18 eV (20% of the mean size) in rev-vdW-DF2, 0.33 (37%) in r²SCAN+rVV10, 0.18 (21%) in optB88-vdW and 0.27 (30%) in RPBE. These are too few for a pass.", "A lower arrangement may exist. A fragment that is no step's reactant has seldom had such a start.", "Of 161 random states and tops on covered faces, a search twice as long from another seed found one lower by over 0.1 eV for 29 (18%), by 1.12 eV at most, and only a higher one for 25. It found one for 1 of the 2 that had none.", "In 14 random cases with no spin in the narrower cells, VASP's r²SCAN+rVV10 gave the saddles' heights over their two ends within 0.008 eV of this program's on average (1.0% of their mean size), and 0.04 eV at worst."], "outcome": "In DFT a rough band between a minimum of the reactants and one of the products showed no saddle above both, so the top is the highest minimum on it.", "top_above_the_reactants_eV": {"covered": {"rev-vdW-DF2": -0.01, "r²SCAN+rVV10": 0.0, "optB88-vdW": -0.01, "RPBE": -0.04, "range": "0.04 eV, of values near zero (0.01 eV without RPBE)"}, "clean": {"rev-vdW-DF2": 0.21, "r²SCAN+rVV10": 0.24, "optB88-vdW": 0.1, "RPBE": 0.17}}, "top_above_the_free_molecule_eV": {"covered": {"rev-vdW-DF2": -0.75, "r²SCAN+rVV10": -0.95, "optB88-vdW": -0.81, "RPBE": 0.39, "range": "1.34 eV, 185% of their mean size (0.20 eV without RPBE)", "signs": "differ, but only by RPBE's"}, "clean": {"rev-vdW-DF2": -0.39, "r²SCAN+rVV10": -0.55, "optB88-vdW": -0.47, "RPBE": 0.39}}, "top_above_the_products_eV": {"covered": {"rev-vdW-DF2": 2.34, "r²SCAN+rVV10": 2.52, "optB88-vdW": 2.35, "RPBE": 2.31, "range": "0.21 eV, 9% of their mean size (0.18 eV without RPBE)"}, "clean": {"rev-vdW-DF2": 2.73, "r²SCAN+rVV10": 2.94, "optB88-vdW": 2.75, "RPBE": 2.74}}, "reaction_energy_eV": {"covered": {"rev-vdW-DF2": -2.34, "r²SCAN+rVV10": -2.52, "optB88-vdW": -2.37, "RPBE": -2.36, "range": "0.18 eV, 8% of their mean size (0.18 eV without RPBE)", "signs": "agree"}, "clean": {"rev-vdW-DF2": -2.52, "r²SCAN+rVV10": -2.7, "optB88-vdW": -2.65, "RPBE": -2.58}}, "rise_of_the_top_from_the_clean_face_eV": {"rev-vdW-DF2": -0.35, "r²SCAN+rVV10": -0.39, "optB88-vdW": -0.34, "RPBE": 0.0, "range": "0.39 eV, 144% of their mean size (0.05 eV without RPBE)", "signs": "too near zero to tell"}, "entrance": "PET-MAD pressed the molecule through the layer onto the slab and lifted it off in several ways, and DFT relaxed only the highest point of the lowest one or two, with the height of its centre held and springs that keep its bonds from stretching far, which can raise it. A point whose layer then moved by over 0.8 Å is passed over, so the easiest way in may be lower. It lay 2.0 Å from the slab, and at -0.23 eV against the free molecule in rev-vdW-DF2. So no clear barrier over the gas was seen, but the potential may hide one further in. The layer moved by up to 0.5 Å in that relaxation, so a point further in may lie higher.", "rates": {"about": "By transition-state theory, at kT/h over the highest in free energy of the top and the two sides, with no tunnelling, diffusion or count of equivalent paths. Where two fragments meet, a constant is per site, and is to be multiplied by both coverages. The adsorbate's atoms vibrate harmonically on a rigid slab, with imaginary modes and those under 50 cm⁻¹ raised to that, which understates the entropy of what is loosely bound. They leave out the layer's own vibrations and the entropy of its arrangements.", "°C": [200, 300, 400], "forward": "In every method its free energy only falls, so it's at the theory's ceiling of kT/h, about 1e13 per s.", "backward": {"rev-vdW-DF2_zero_point_change_to_the_top_eV": -0.01, "rev-vdW-DF2_prefactor_over_the_top_at_300_°C_per_s": "1.5e+13", "log10_rate_constant_per_s": {"rev-vdW-DF2": [-11.8, -7.4, -4.3], "r²SCAN+rVV10": [-13.7, -9.0, -5.7], "optB88-vdW": [-12.1, -7.7, -4.5], "RPBE": [-12.0, -7.6, -4.5], "range": [1.9, 1.6, 1.4], "range_without_RPBE": [1.9, 1.6, 1.4]}}, "from_the_gas": {"about": "Of an ideal gas that is trapped at every collision, and then either leaves or takes this step, on 15 sites a nm². It assumes a free way to where the path begins, which may be a ready hole in the layer, so the real chance may be orders of magnitude lower.", "collisions_per_site_and_s_at_10_Pa": [12000.0, 11000.0, 10000.0], "log10_chance_per_collision_if_the_way_in_is_free": {"rev-vdW-DF2": [0.0, 0.0, 0.0], "r²SCAN+rVV10": [0.0, 0.0, 0.0], "optB88-vdW": [0.0, 0.0, 0.0], "RPBE": [-8.0, -7.0, -6.3], "range": [8.0, 7.0, 6.3], "range_without_RPBE": [0.0, 0.0, 0.0]}}}, "in_rev-vdW-DF2": {"apart": {"N2O*": "N to 1 Rh; O to 1 Rh", "N2*": "N to 1 Rh", "O*": "O to 3 Rh"}, "along_the_path": {"before": {"eV_against_the_top_on_the_structures_mesh": 0.0, "parting_N2–O3_Å": 1.35, "bonded": "N to 1 Rh; O to 1 Rh"}, "top": {"eV_against_the_top_on_the_structures_mesh": 0.0, "parting_N2–O3_Å": 1.35, "bonded": "N to 1 Rh; O to 1 Rh"}, "after": {"eV_against_the_top_on_the_structures_mesh": -2.26, "parting_N2–O3_Å": 3.72, "bonded": "N to 1 Rh; O to 3 Rh"}}, "at_the_top": {"bonds_to_the_slab_Å": {"N1–Rh(s)": [1.98], "O3–Rh(s)": [2.06]}, "own_bonds_Å": {"N1–N2": 1.21, "N2–O3": 1.35}, "bader_charge_e": -0.76, "bader_charges_e": {"N1": -0.3, "N2": 0.12, "O3": -0.57}, "work_function_eV": {"the_layer_alone": 4.13, "with_it": 4.67}, "wavenumbers_cm-1": "81 110 161 322 372 391 625 755 1521", "to_the_nearest_spectators_Å": ["O3–H(l) 2.40", "N1–H(l) 2.74", "O3–H(l) 2.98"], "structure_Å": "N1 0.00 0.00 1.86; N2 0.57 -0.87 2.48; O3 1.28 -1.87 1.91; Rh(s) -0.08 0.29 -0.10; Rh(s) 1.29 -2.03 -0.15; H(l) 0.97 -4.23 2.17; H(l) 0.51 2.64 2.38; H(l) 3.88 -0.47 2.24"}}, "notes": ["Where a top lies below the reactants or the products, the barrier is only the rise to the higher of those.", "In RPBE the reactant lies above the free molecule at this structure, so barriers and rates from that state mean little there."], "notes_on_the_results": {"doubts": ["Another path has a saddle in rev-vdW-DF2, at +0.02 eV from this top."]}, "run_times": ["a search for a fragment's layers with the learned potential PET-MAD (136 atoms): 3,012 s on 16 vCPUs (AMD EPYC).", "anneals by molecular dynamics, and relaxations with a learned potential, and not DFT (88 atoms): 107 s on one shared H100.", "relaxations with a learned potential, and not DFT (88 atoms): 1 s on one shared H100.", "rev-vdW-DF2 relaxation of a slab in our DFT code, 5 runs (88 atoms): 76 to 105 s each on 16 vCPUs (AMD EPYC).", "rev-vdW-DF2 single point on a slab in our DFT code, with a search for lower electronic states, 4 runs (88 to 91 atoms): 24 to 322 s each on 16 vCPUs (AMD EPYC).", "a search for a fragment's poses with the learned potential PET-MAD (67 atoms): 658 s on 16 vCPUs (AMD EPYC).", "a search for a step's saddles with the learned potential PET-MAD, 2 runs (67 to 91 atoms): 852 to 1,448 s each on 16 vCPUs (AMD EPYC).", "a search for a fragment's poses among spectators with the learned potential PET-MAD (91 atoms): 791 s on 16 vCPUs (AMD EPYC).", "rev-vdW-DF2 search for a saddle and its ends in our DFT code, with the learned potential PET-MAD choosing the steps (91 atoms): 2,133 s on 16 vCPUs (AMD EPYC).", "r²SCAN+rVV10 single point on a slab in our DFT code, with a search for lower electronic states, 2 runs (88 to 91 atoms): 127 to 414 s each on 16 vCPUs (AMD EPYC, Intel Xeon).", "optB88-vdW single point on a slab in our DFT code, with a search for lower electronic states, 2 runs (88 to 91 atoms): 70 to 74 s each on 16 vCPUs (AMD EPYC).", "RPBE single point on a slab in our DFT code, with a search for lower electronic states, 2 runs (88 to 91 atoms): 41 to 49 s each on 16 vCPUs (AMD EPYC, Intel Xeon).", "rev-vdW-DF2 force constants of an adsorbate by finite differences in our DFT code (91 atoms): 371 s on 16 vCPUs (Intel Xeon)."]}